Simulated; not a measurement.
{"material": "amorphous SiO₂/largely crystalline HfO₂ with an oxide layer of 75% Al and 25% Ga", "family": "dipole layers between amorphous silica and largely crystalline hafnia", "design": {"dopant": "Ga", "codopant": "Al", "share": 75}, "added_cations_1e14_per_cm2": {"Al": 5.44, "Ga": 1.81}, "method": "Learned potentials made this structure. NEP89 quenched the two films, and PET-MAD relaxed them, and then, with every mass set to 25 u, melted the middle of the stack at 5000 K, held it at 3200 K for 4.5 ps, cooled it to 1400 K in 9 ps and then to 100 K, and relaxed it. r²SCAN at 500 eV (PAW, Γ point, dipole correction) then relaxed it for up to 12 steps, towards 0.12 eV/Å. Atoms tagged 0 stayed where the potentials put them, and those tagged 2 moved as one body. The undoped stacks' and crystalline oxides' values were calculated beforehand in the DFT code, with the same PAW files. A threshold shift is the vacuum step of a blank, which is the same stack with a layer of HfO₂, less this stack's.", "check_against_measurements": "This method missed its check: for six elements, differences between mean shifts were 0.32 V off, where 0.25 was allowed and predicting no change gives 0.44. That supports a large change's direction, and not its size. The other quantities are unchecked. Measured with Al alone, in other stacks: +40 mV for each 10¹⁴/cm² (Suarez-Segovia et al., IEEE Electron Device Letters), and +0.12 V for 0.56 nm of its oxide (Zheng et al., IEEE Transactions on Electron Devices, 2022). No measured shift was compared for Ga.", "limits": "There is no silicon channel, gate metal or fixed charge, and the layer was put at the interface by hand. The potentials have no explicit long-range electrostatics. PET-MAD's energies favour large dipoles more than r²SCAN's do, so it probably exaggerates differences between layers. The slab's free faces can set its gap. The melt's height is fixed by an assumed volume for each oxide, which the added thickness mostly repeats.", "note": "This is one small glass. Its step scatters from glass to glass by 0.6 to 1.2 V, depending on the layer, so only the mean of many is a prediction. A state's shares are as the DFT code divides it among the atoms, and another division would give other shares.", "zero_of_the_shifts": "The blank only adds HfO₂ to HfO₂, which should shift nothing, yet its vacuum step lies 0.26 ± 0.05 V from that of the stack with no layer, for an unknown cause. So the zero of these shifts is unsure by about that much, and those from the blank were mostly more negative than the measured ones.", "threshold_shift_of_all_cells_V": {"mean": 0.193, "standard_error": 0.076, "cells": 128, "mean_from_the_stack_with_no_layer": 0.458}, "r2SCAN": {"vacuum_step_hafnia_less_silica_eV": -2.124, "slab_gap_eV": 4.148, "highest_filled_state_shares": {"O": 0.95, "Si": 0.02, "Hf": 0.01, "Ga": 0.0, "Al": 0.02}, "lowest_empty_state_shares": {"O": 0.42, "Si": 0.0, "Hf": 0.51, "Ga": 0.06, "Al": 0.01}, "threshold_shift_V": 1.097, "largest_force_left_eV_per_angstrom": 0.064, "dopants": {"Al": {"effective_coordination_number": 3.93, "oxygen_bond_angstrom": 1.767, "share_of_its_oxygens_on_Si": 0.32, "share_of_its_oxygens_on_Hf": 0.53}, "Ga": {"effective_coordination_number": 4.27, "oxygen_bond_angstrom": 1.868, "share_of_its_oxygens_on_Si": 0.11, "share_of_its_oxygens_on_Hf": 0.67}}, "Si_O_Si_bridges": 44, "oxygens_on_one_Si": 8, "O_O_bonds": 0}, "structure_from_the_learned_potentials": {"cell_angstrom": [10.5, 10.5, 28.0], "elements": "O Si O Si O O O O O O Si O Si O O O O Si O Si O O O Si O O Si O O O O Si Si Si O O Si O Si O O O O O O O Si Si Si O Si O Si Si O Si O O O O Si O Si Si O O O O O O Si O O Hf O O O O O O O Hf O O Hf O O Hf Hf Hf Hf O O O O O Hf O O O O O Hf O Hf Hf Hf O Hf O Hf Hf O O O Hf O Hf Hf O O O O Hf O O O O O O Hf O O Hf O O Hf O O Hf Hf O O O O Ga O Al Al O Al O O Al Ga O Al O O O O O Al O", "tags": "10001100010110110101101110011001111100011100111000100111100001000000010011211212221112221112221121211221212112211211211221221222211222112112221111111111111111111111", "positions_angstrom": [[0.926, 3.018, 10.23], [8.499, 0.38, 6.231], [6.005, 5.307, 7.824], [9.253, 5.872, 6.766], [7.127, 1.875, 11.851], [7.101, 3.557, 9.588], [2.183, 1.842, 8.012], [8.112, 10.235, 7.674], [0.698, 2.908, 6.092], [6.197, 8.951, 9.013], [9.8, 2.844, 6.939], [10.208, 6.584, 10.597], [0.969, 1.822, 9.124], [5.594, 0.103, 7.205], [0.933, 4.901, 11.992], [9.026, 0.411, 11.055], [1.512, 9.627, 7.681], [6.376, 8.295, 10.475], [10.091, 1.973, 8.275], [9.187, 7.39, 9.621], [4.62, 4.304, 9.819], [7.318, 10.379, 5.219], [6.777, 0.892, 9.602], [4.687, 4.19, 11.471], [6.752, 9.572, 11.492], [7.854, 5.862, 5.934], [1.434, 7.113, 5.917], [3.611, 9.464, 11.829], [2.856, 8.394, 9.597], [1.994, 0.681, 5.652], [9.397, 4.352, 7.305], [3.412, 8.07, 11.072], [10.35, 10.032, 10.714], [0.202, 3.533, 11.586], [8.96, 2.877, 14.705], [5.015, 5.823, 14.712], [5.011, 2.874, 6.016], [5.503, 6.865, 5.716], [4.252, 7.87, 5.724], [7.698, 7.338, 10.333], [4.994, 7.533, 10.908], [0.942, 0.462, 9.966], [9.069, 6.907, 8.03], [4.816, 9.271, 5.008], [9.819, 8.886, 9.693], [3.979, 5.359, 12.353], [7.447, 3.357, 11.185], [2.5, 8.381, 8.072], [2.096, 2.129, 6.408], [8.59, 2.023, 6.209], [3.675, 5.304, 13.98], [5.71, 4.23, 5.435], [5.738, 3.947, 8.7], [0.692, 6.504, 11.916], [0.537, 9.58, 12.093], [7.418, 0.505, 11.052], [9.066, 3.612, 11.47], [1.685, 7.072, 7.536], [0.053, 6.23, 5.798], [9.991, 10.393, 5.925], [1.025, 9.971, 6.151], [6.294, 4.258, 11.903], [6.66, 10.376, 8.387], [6.28, 5.552, 6.222], [3.852, 8.416, 7.191], [5.303, 1.534, 5.134], [3.381, 3.003, 5.982], [5.571, 2.79, 7.561], [1.128, 8.597, 5.322], [0.822, 2.596, 12.86], [5.718, 0.02, 5.582], [2.946, 6.941, 5.231], [0.92, 2.42, 18.645], [6.828, 9.544, 15.766], [6.403, 9.171, 21.172], [5.781, 2.876, 18.755], [1.068, 7.668, 18.89], [6.401, 3.924, 21.173], [8.425, 7.684, 18.405], [8.154, 3.598, 22.984], [8.153, 8.85, 22.985], [4.651, 5.038, 21.467], [4.543, 5.214, 19.349], [1.135, 10.47, 19.333], [9.839, 1.113, 18.8], [9.902, 9.172, 21.169], [1.16, 1.156, 22.932], [8.152, 10.287, 21.459], [1.394, 4.004, 17.355], [2.747, 1.331, 18.872], [7.674, 2.264, 15.994], [9.905, 1.198, 20.978], [4.654, 1.156, 22.931], [2.899, 3.925, 21.174], [10.422, 6.867, 13.323], [10.163, 10.34, 17.219], [4.654, 10.286, 21.46], [2.936, 10.369, 17.484], [1.15, 3.596, 22.992], [4.534, 7.766, 19.166], [6.175, 3.627, 15.991], [6.402, 6.448, 20.982], [2.902, 7.702, 22.563], [8.116, 5.355, 19.354], [2.902, 2.449, 22.559], [4.824, 4.14, 17.638], [9.903, 2.452, 22.56], [2.966, 7.933, 17.018], [1.284, 9.16, 17.661], [1.148, 8.849, 22.986], [1.152, 5.037, 21.466], [9.808, 6.33, 18.82], [0.623, 8.304, 15.846], [2.905, 1.202, 20.972], [8.437, 2.197, 17.835], [2.918, 6.522, 18.833], [4.648, 3.596, 22.987], [6.607, 6.924, 18.818], [9.661, 6.704, 15.157], [9.905, 3.921, 21.173], [8.145, 1.159, 22.929], [1.185, 5.148, 19.272], [1.158, 6.409, 22.936], [1.151, 10.288, 21.458], [0.272, 0.437, 14.521], [2.907, 6.452, 20.979], [2.901, 9.176, 21.177], [9.902, 6.448, 20.982], [8.154, 6.408, 22.937], [6.107, 5.822, 17.256], [6.483, 1.107, 18.806], [6.4, 1.199, 20.973], [4.654, 8.846, 22.985], [6.403, 7.7, 22.564], [4.679, 0.159, 19.251], [10.382, 5.65, 16.909], [9.903, 7.704, 22.561], [3.233, 2.824, 17.699], [6.073, 8.64, 17.384], [6.4, 2.451, 22.557], [8.154, 5.038, 21.464], [4.652, 6.405, 22.941], [8.162, 0.079, 19.379], [6.277, 0.755, 16.82], [2.159, 7.203, 11.697], [4.044, 9.969, 13.486], [0.932, 2.992, 15.801], [2.789, 2.616, 13.1], [0.06, 2.261, 14.502], [3.247, 3.774, 14.305], [1.461, 10.214, 13.414], [7.994, 5.797, 15.02], [8.25, 0.408, 15.327], [6.432, 5.351, 15.534], [4.379, 9.151, 17.947], [3.006, 5.259, 17.248], [2.325, 7.74, 15.329], [5.514, 9.668, 14.399], [8.624, 8.472, 15.348], [2.47, 6.27, 14.488], [3.893, 2.827, 11.791], [2.813, 0.914, 13.472], [9.736, 9.899, 15.523], [2.563, 9.105, 14.302]]}, "structure_after_r2SCAN": {"cell_angstrom": [10.5, 10.5, 28.0], "elements": "O Si O Si O O O O O O Si O Si O O O O Si O Si O O O Si O O Si O O O O Si Si Si O O Si O Si O O O O O O O Si Si Si O Si O Si Si O Si O O O O Si O Si Si O O O O O O Si O O Hf O O O O O O O Hf O O Hf O O Hf Hf Hf Hf O O O O O Hf O O O O O Hf O Hf Hf Hf O Hf O Hf Hf O O O Hf O Hf Hf O O O O Hf O O O O O O Hf O O Hf O O Hf O O Hf Hf O O O O Ga O Al Al O Al O O Al Ga O Al O O O O O Al O", "tags": "10001100010110110101101110011001111100011100111000100111100001000000010011211212221112221112221121211221212112211211211221221222211222112112221111111111111111111111", "positions_angstrom": [[0.922, 3.037, 10.183], [8.499, 0.38, 6.231], [6.005, 5.307, 7.824], [9.253, 5.872, 6.766], [7.125, 1.858, 11.859], [7.087, 3.559, 9.596], [2.183, 1.842, 8.012], [8.112, 10.235, 7.674], [0.698, 2.908, 6.092], [6.214, 8.946, 9.02], [9.8, 2.844, 6.939], [10.249, 6.585, 10.515], [0.97, 1.818, 9.108], [5.594, 0.103, 7.205], [0.905, 4.878, 11.963], [9.038, 0.437, 11.04], [1.512, 9.627, 7.681], [6.392, 8.285, 10.479], [10.091, 1.973, 8.275], [9.177, 7.39, 9.599], [4.592, 4.267, 9.796], [7.318, 10.379, 5.219], [6.77, 0.891, 9.604], [4.641, 4.108, 11.434], [6.79, 9.559, 11.488], [7.854, 5.862, 5.934], [1.434, 7.113, 5.917], [3.56, 9.472, 11.751], [2.852, 8.347, 9.588], [1.994, 0.681, 5.652], [9.397, 4.352, 7.305], [3.415, 8.044, 11.051], [10.327, 10.022, 10.658], [0.169, 3.525, 11.525], [8.833, 2.744, 14.519], [4.886, 5.772, 14.631], [5.011, 2.874, 6.016], [5.503, 6.865, 5.716], [4.252, 7.87, 5.724], [7.705, 7.313, 10.34], [5.007, 7.531, 10.928], [0.94, 0.462, 9.96], [9.069, 6.907, 8.03], [4.816, 9.271, 5.008], [9.76, 8.903, 9.639], [3.891, 5.275, 12.277], [7.42, 3.342, 11.186], [2.5, 8.381, 8.072], [2.096, 2.129, 6.408], [8.59, 2.023, 6.209], [3.566, 5.218, 13.892], [5.71, 4.23, 5.435], [5.738, 3.947, 8.7], [0.693, 6.484, 11.849], [0.507, 9.474, 12.0], [7.427, 0.499, 11.042], [9.036, 3.623, 11.441], [1.685, 7.072, 7.536], [0.053, 6.23, 5.798], [9.991, 10.393, 5.925], [1.025, 9.971, 6.151], [6.235, 4.203, 11.91], [6.66, 10.376, 8.387], [6.28, 5.552, 6.222], [3.852, 8.416, 7.191], [5.303, 1.534, 5.134], [3.381, 3.003, 5.982], [5.571, 2.79, 7.561], [1.128, 8.597, 5.322], [0.765, 2.535, 12.761], [5.718, 0.02, 5.582], [2.946, 6.941, 5.231], [0.782, 2.279, 18.452], [6.722, 9.393, 15.622], [6.256, 9.014, 20.964], [5.628, 2.731, 18.53], [0.915, 7.525, 18.71], [6.254, 3.767, 20.965], [8.285, 7.541, 18.221], [8.007, 3.441, 22.776], [8.006, 8.692, 22.777], [4.504, 4.881, 21.259], [4.409, 5.061, 19.135], [0.991, 10.336, 19.138], [9.687, 0.988, 18.59], [9.755, 9.015, 20.961], [1.013, 0.998, 22.724], [8.005, 10.13, 21.251], [1.266, 3.867, 17.172], [2.599, 1.193, 18.669], [7.532, 2.126, 15.777], [9.758, 1.04, 20.77], [4.507, 0.998, 22.723], [2.752, 3.768, 20.966], [10.359, 6.848, 13.214], [10.024, 10.21, 17.036], [4.507, 10.128, 21.252], [2.79, 10.229, 17.296], [1.003, 3.438, 22.784], [4.389, 7.621, 18.999], [6.042, 3.505, 15.774], [6.256, 6.291, 20.774], [2.755, 7.544, 22.355], [7.98, 5.197, 19.154], [2.755, 2.292, 22.351], [4.684, 4.001, 17.405], [9.756, 2.294, 22.352], [2.825, 7.794, 16.868], [1.135, 9.025, 17.498], [1.001, 8.692, 22.778], [1.005, 4.879, 21.258], [9.66, 6.186, 18.622], [0.493, 8.198, 15.68], [2.758, 1.045, 20.764], [8.305, 2.076, 17.614], [2.781, 6.375, 18.639], [4.501, 3.439, 22.779], [6.462, 6.774, 18.632], [9.542, 6.589, 14.997], [9.758, 3.764, 20.965], [7.998, 1.002, 22.721], [1.044, 4.997, 19.076], [1.012, 6.251, 22.728], [1.004, 10.131, 21.25], [0.148, 0.323, 14.37], [2.76, 6.294, 20.771], [2.754, 9.019, 20.969], [9.755, 6.29, 20.774], [8.007, 6.25, 22.729], [6.009, 5.672, 17.076], [6.332, 0.968, 18.598], [6.254, 1.041, 20.765], [4.507, 8.688, 22.777], [6.256, 7.542, 22.356], [4.538, 0.006, 19.052], [10.253, 5.521, 16.724], [9.756, 7.547, 22.353], [3.089, 2.686, 17.508], [5.945, 8.507, 17.248], [6.253, 2.293, 22.349], [8.007, 4.88, 21.256], [4.506, 6.248, 22.733], [8.019, -0.047, 19.173], [6.137, 0.62, 16.619], [2.173, 7.167, 11.686], [3.957, 9.932, 13.419], [0.796, 2.853, 15.632], [2.708, 2.542, 13.027], [-0.068, 2.131, 14.336], [3.179, 3.685, 14.244], [1.394, 10.13, 13.322], [7.892, 5.657, 14.819], [8.131, 0.267, 15.156], [6.333, 5.23, 15.35], [4.233, 8.998, 17.767], [2.87, 5.129, 17.053], [2.189, 7.632, 15.174], [5.436, 9.517, 14.255], [8.502, 8.334, 15.217], [2.332, 6.153, 14.368], [3.86, 2.737, 11.755], [2.719, 0.853, 13.441], [9.611, 9.761, 15.343], [2.487, 9.017, 14.201]]}, "run_times": ["melt and quench of 2 cells with the learned potential PET-MAD, 64 runs (164 atoms): 2,020 to 6,448 s each on 4 vCPUs (AMD EPYC, Intel Xeon).", "r²SCAN relaxation, 128 runs (164 atoms): 102 to 666 s each on 16 vCPUs (AMD EPYC, Intel Xeon).", "HSE06 single point, 4 runs (164 atoms): 408 to 1,128 s each on 16 vCPUs (AMD EPYC, Intel Xeon)."]}